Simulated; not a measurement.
{"formula": "Na2Mg(SO3)2·2H2O", "space_group": "P-1", "property": "Seebeck coefficient against doping and temperature", "of": {"carriers": "holes"}, "method": {"name": "Boltzmann equation at a constant relaxation time, on r²SCAN's bands with spin–orbit coupling and without rVV10", "program": "The DFT code and BoltzTraP2 26.3.1", "known_error": "In our only tests with gaps over 1 eV in r²SCAN, on three oxides and TiCoSb, whose gaps reach 2.2 eV, it fell short of all 14 measured coefficients, typically by a third."}, "notes": ["BoltzTraP2 interpolated the bands from 235 k-points that symmetry leaves distinct, and misses further points near the edges by about 1 meV.", "Each mass is that of one parabolic band with as many holes and the same conductivity or Seebeck coefficient.", "The values without an axis are for grains of all orientations side by side. In so low a symmetry the axes are the conductivity's principal ones, which are found anew at each doping and temperature.", "While one sign of carrier conducts, the coefficient depends on how the relaxation time changes with energy, and not on its length. The second set of values has scattering in proportion to the density of states, which in doped crystals missed measurements by more, nearly always falling short, and sometimes had the wrong sign.", "Doping only moves the Fermi level in the static crystal's bands, which is crude at 10²¹ per cm³. Phonon drag and polarons are left out, and whether the crystal can be so doped or so heated isn't calculated.", "The remaining notes are on the crystal's structure and ground state.", "The gap in r²SCAN+rVV10 is typically 20 to 30% too narrow, by our tests."], "caution": "Some of these results are doubtful; see the notes after them.", "structure": {"cell": {"a": 5.164, "b": 5.786, "c": 7.448, "alpha": 103.07, "beta": 109.42, "gamma": 106.35}, "sites": [["Na", "2i", 0.1571, 0.4933, 0.8228], ["Mg", "1a", 0, 0, 0], ["H", "2i", 0.2295, 0.2624, 0.3961], ["H", "2i", 0.3562, 0.4585, 0.2999], ["S", "2i", 0.424, 0.0962, 0.7572], ["O", "2i", 0.1792, 0.307, 0.2719], ["O", "2i", 0.2333, 0.7986, 0.14], ["O", "2i", 0.3434, 0.185, 0.9359], ["O", "2i", 0.3553, 0.2723, 0.6376]], "relaxed_in": "r²SCAN+rVV10", "starting_structure": "a calculated one from the Materials Project"}, "values": {"net_doping_per_cm3": [1e+18, 1e+19, 1e+20, 1e+21], "seebeck_coefficient_microvolt_per_K": {"300 K": [799, 601, 402, 198], "600 K": [821, 623, 424, 222], "900 K": [867, 668, 470, 273]}, "seebeck_coefficient_with_scattering_by_density_of_states_microvolt_per_K": {"300 K": [812, 614, 416, 218], "600 K": [878, 680, 482, 286], "900 K": [962, 764, 566, 372]}, "seebeck_coefficient_by_axis_microvolt_per_K": {"best conducting": {"300 K": [787, 588, 389, 185], "600 K": [806, 607, 409, 207], "900 K": [895, 696, 499, 309]}, "second": {"300 K": [819, 621, 422, 217], "600 K": [840, 642, 443, 239], "900 K": [826, 627, 428, 219]}, "third": {"300 K": [805, 606, 408, 205], "600 K": [825, 627, 428, 226], "900 K": [883, 685, 486, 291]}}, "conductivity_over_relaxation_time_1e18_per_ohm_m_s": {"300 K": [0.0011, 0.011, 0.1, 0.97], "600 K": [0.00064, 0.0064, 0.063, 0.59], "900 K": [0.00052, 0.0052, 0.052, 0.5]}, "conductivity_over_relaxation_time_by_axis_1e18_per_ohm_m_s": {"best conducting": {"300 K": [0.0018, 0.018, 0.18, 1.6], "600 K": [0.00097, 0.0097, 0.096, 0.88], "900 K": [0.00079, 0.0079, 0.079, 0.77]}, "second": {"300 K": [0.0011, 0.011, 0.11, 1.0], "600 K": [0.00074, 0.0074, 0.074, 0.7], "900 K": [0.00061, 0.0061, 0.06, 0.56]}, "third": {"300 K": [0.00033, 0.0033, 0.032, 0.3], "600 K": [0.00021, 0.0021, 0.02, 0.19], "900 K": [0.00018, 0.0018, 0.017, 0.17]}}, "fermi_level_below_the_valence_band_top_eV": {"300 K": [-0.21, -0.15, -0.09, -0.02], "600 K": [-0.44, -0.32, -0.2, -0.08], "900 K": [-0.68, -0.5, -0.32, -0.14]}, "conductivity_mass_in_electron_masses": {"300 K": [27, 27, 27, 29], "600 K": [44, 44, 44, 48], "900 K": [54, 54, 54, 56]}, "seebeck_mass_in_electron_masses": {"300 K": [11, 11, 11, 9.5], "600 K": [6.3, 6.3, 6.3, 5.8], "900 K": [6.0, 6.0, 6.0, 5.9]}, "highest_power_factor_over_relaxation_time_1e10_W_per_m_K2_s": {"300 K": 3.8, "600 K": 2.9, "900 K": 3.7}, "doping_at_that_power_factor_per_cm3": {"300 K": 1e+21, "600 K": 1e+21, "900 K": 1e+21}, "seebeck_coefficient_at_that_power_factor_microvolt_per_K": {"300 K": 198, "600 K": 222, "900 K": 273}, "gap_of_these_bands_eV": 5.65}, "ground_state": {"method": "r²SCAN+rVV10", "program": "dft", "energy_above_hull_meV_per_atom": 55, "magnetic_order": "none"}, "notes_on_the_results": {"notes": ["The holes are so heavy that they may hop rather than move in bands, which the calculation assumes.", "The bands have a gap of 5.65 eV, against a gap of 5.65 eV without spin–orbit coupling. Without spin–orbit coupling the ground state has a narrower gap, of 5.54 eV, but these bands' own was kept.", "Within 0.3 eV of their top, the valence bands have maxima at the zone-boundary point k = (0, 0, 0.5) (one valley) and at the zone-boundary point k = (0.5, 0, −0.5) (one valley, 0.22 eV lower). Here k is in the reciprocal axes of the conventional cell. Valleys with a barrier of under 15 meV between them count as one.", "The highest power factor is sought among the dopings of 10¹⁷ to 10²¹ per cm³ that give the coefficient the carriers' own sign, and leave the Fermi level within 0.5 eV of the gap. At 300, 600 and 900 K it is still rising at one of those limits."]}, "run_times": {"this_property": ["r²SCAN single point (17 atoms, 60 k-points): 11 s on 4 vCPUs (AMD EPYC).", "r²SCAN single point (17 atoms, 210 k-points): 13 s on 16 vCPUs (AMD EPYC).", "r²SCAN single point with band energies, 2 runs (17 atoms, 60 k-points): 6 s (bands at 53 k-points) and 12 s (bands at 191 k-points) on 16 vCPUs (AMD EPYC).", "r²SCAN+SOC single point with band energies, 2 runs (17 atoms, 60 k-points): 51 s (bands at 106 k-points) and 58 s (bands at 169 k-points) on 16 vCPUs (Intel Xeon).", "BoltzTraP2, band interpolation and Boltzmann transport (17 atoms, 8 bands, 235 irreducible k-points): 5 s on 4 vCPUs (Intel Xeon).", "BoltzTraP2, band interpolation and search for valleys (17 atoms, 8 bands, 235 irreducible k-points): 2 s on 4 vCPUs (Intel Xeon).", "Together these used 39 vCPU-minutes."]}}